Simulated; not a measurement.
{"formula": "Ag2SO3", "space_group": "P2_1/c", "property": "point defect", "of": {"defect": "Cl on O's site", "site": ["O", "4e", 0.3086, 0.6944, 0.4721]}, "method": {"name": "HSE06 supercell at one k-point, with the atoms held where r²SCAN left them after a search in PBEsol, and corrected for its size", "program": "VASP 6.6.1, with our DFT code for the band gap and the permittivities, and pydefect 0.10.1 for the correction"}, "notes": ["A charge more negative than −1 would be unusual for this defect, and isn't counted. Its last electrons may be trapped on the host's atoms beside it.", "Only the nearest neighbours are listed, so longer bonds may be left out.", "The remaining notes are on the crystal's structure and ground state.", "r²SCAN puts Cu's and Ag's filled d levels too high, so such a compound's gap is typically 0.8 to 1.5 eV too narrow, and can close."], "caution": "Some of these results are doubtful; see the notes after them.", "values": {"host_band_gap_eV": 3.51, "stable_charges": [1, 0, -1], "further_charges_may_be_stable": true, "transition_levels": [{"charges": "+1/0", "above_valence_band_eV": 1.56, "below_conduction_band_eV": 1.95}, {"charges": "0/-1", "above_valence_band_eV": 2.25, "below_conduction_band_eV": 1.26}]}, "structure": {"cell": {"a": 4.603, "b": 8.01, "c": 10.276, "beta": 111.88}, "sites": [["Ag", "4e", 0.069, 0.0217, 0.2027], ["Ag", "4e", 0.3652, 0.1129, 0.5641], ["S", "4e", 0.313, 0.7076, 0.6201], ["O", "4e", 0.1644, 0.6238, 0.1281], ["O", "4e", 0.3086, 0.6944, 0.4721], ["O", "4e", 0.3462, 0.2196, 0.784]], "relaxed_in": "r²SCAN", "starting_structure": "a measured one from the Crystallography Open Database"}, "ground_state": {"method": "r²SCAN", "program": "our DFT code", "energy_above_hull_meV_per_atom": 97, "magnetic_order": "none"}, "notes_on_the_results": {"notes": ["Charges from +1 to −3 were calculated, in a supercell of 96 atoms whose images lie 12.2 Å apart. There, at one mean-value k-point, away from Γ, VASP relaxed 21 defect structures with PBEsol, and then, with r²SCAN, the best at each charge that the defect held. A relaxation stops, often at its first step in the second functional, once it is predicted to gain under 4 meV more in the first or 8 meV in the second, and that gain is counted. One that runs out of steps may have up to 50 meV left. The size correction (after Kumagai and Oba) uses a static permittivity of 8.4 to 11.1 by axis. Of three sites it is on the one that is lowest at a charge of +1, by 0.11 and 0.25 eV in PBEsol. Its other charges were started only there, and on another site its levels may differ.", "VASP then ran HSE06 on five of the defect's structures and on the perfect cell, with the atoms held. Those are the states that were stable in r²SCAN or might become so, and the hybrid hasn't tested any other charge. The valence-band top is the perfect cell's highest level, moved by r²SCAN's step from its k-point to the true top, and the gap of 3.5 eV is HSE06's by our DFT code.", "The study in r²SCAN has these doubts. At a charge of −3, but for the move of the conduction-band bottom to HSE06's, electrons are bound hardly more deeply than in the perfect crystal, if at all, and may lie on the host. So that charge isn't counted. Whether a charge more negative than −1 is stable isn't known, since that turns on an energy that this method can't give. The hybrid ran only on its structures, so a level beside a charge of −3 isn't settled here either.", "As the Fermi level rises through the gap, the defect's charge seems to go from +1 to 0, then −1, then −3. (+1/0) lies 1.56 eV above the valence-band top and 1.95 eV below the conduction-band bottom. (0/−1) lies 2.25 eV above the valence-band top and 1.26 eV below the conduction-band bottom. (−1/−3) isn't settled, and came out 3.02 eV above the valence-band top and 0.49 eV below the conduction-band bottom. It takes more than one electron at once (negative U), and there the charge −2 lies 0.27 eV higher.", "Counting from the valence-band top, the study from r²SCAN's energies, in the same gap, has (+1/0) at 1.51 eV; (0/−1) at 2.24 eV; (−1/−3) at 2.86 eV. Not all of that study's levels are settled.", "At a charge of +1, it has 1 S at 2.35 Å and 2 Ag at 2.45 to 2.65 Å, where O had 1 S at 1.52 Å and 2 Ag at 2.28 to 2.42 Å, and lies 0.4 Å off the site. At a charge of 0, with one unpaired electron and 63% of the atoms' spin on one S and one O, it has 2 Ag at 2.37 to 2.57 Å and 1 S at 2.85 Å, where O had 1 S at 1.52 Å and 2 Ag at 2.28 to 2.42 Å, and lies 1.0 Å off the site. At a charge of −1, it has 3 Ag at 2.39 to 2.79 Å, where O had 1 S at 1.52 Å and 2 Ag at 2.28 to 2.42 Å (of which 1 S is now 3.01 Å away), and lies 1.4 Å off the site. At a charge of −3, it has 4 Ag at 2.51 to 2.85 Å, 1 S at 2.95 Å and 1 O at 3.00 Å, where O had 1 S at 1.52 Å and 2 Ag at 2.28 to 2.42 Å (of which 1 S is now 3.36 Å away), and lies 1.8 Å off the site, and one Ag atom has moved 1.9 Å towards the defect's site.", "At a charge of −2, HSE06 leaves a force of 0.8 eV/Å, net of any in the perfect cell, on an atom of a localised state that misses being stable by 0.27 eV, so that state might gain up to some tenths of an eV by relaxing.", "At a charge of −3 at least one starting structure didn't settle, or rearranged the whole cell, and is left out.", "HSE06 often makes so wide a gap too narrow, by a few tenths of an eV or, in the widest, by over 2 eV, so levels may lie further from one edge or both than is given, and one just inside the true gap may be missed."], "on_the_method": {"known_error": "Twenty donors' levels were 0.13 eV from measured ones on average, but the eight deeper than 0.1 eV were 0.3 off and the worst 1.2."}}, "run_times": {"this_property": ["Our DFT code, r²SCAN single point (24 atoms, 36 k-points): 14 s on 4 vCPUs (AMD EPYC).", "Our DFT code, HSE06 single point with band energies (24 atoms, 45 k-points, bands at 3 k-points): 5.0 min on 16 vCPUs (AMD EPYC).", "Our DFT code, r²SCAN single point with band energies (24 atoms, 64 k-points, bands at 4 k-points): 10 s on 16 vCPUs (AMD EPYC).", "Our DFT code, r²SCAN DFPT Γ-point phonons, permittivity and Born charges with their ground state (24 atoms, 54 k-points, further k-points of its own for the field's response): 6 s on one H100 GPU.", "pydefect, finite-size charge corrections, 28 runs: 2 to 3 s each on 4 vCPUs, summing to 64 s.", "Its runs, timed or not, include those on the perfect crystal, and the semilocal search for the defect's structures."]}}